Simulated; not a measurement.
{"formula": "ZnGa3ON3", "space_group": "P1", "property": "electric field gradients and quadrupole couplings", "method": {"name": "r²SCAN", "program": "dft", "known_error": "In our tests on 74 crystals, 83 quadrupole couplings of various elements lay typically 10% from the measured ones, and within 25% four times in five, though small ones can be far off."}, "notes": ["The gradients are for atoms at rest. Vzz is the tensor's principal value of largest size. A coupling is the size of eQVzz/h, for the isotope's tabulated quadrupole moment Q (Stone, IAEA, INDC(NDS)-0833, 2021). A site's number counts its element's sites in the structure's order.", "The remaining notes are on the crystal's structure and ground state.", "The gap of an oxide of Zn, Cd, In or tetravalent Sn in r²SCAN is often half the real one."], "caution": "Some of these results are doubtful; see the notes after them.", "values": {"sites": {"Zn1": {"Vzz_1e21_V_per_m2": -7.54, "asymmetry": 0.91, "isotope": "67Zn", "quadrupole_coupling_size_MHz": 22.2, "highest_NQR_line_MHz": 5.97}, "Zn2": {"Vzz_1e21_V_per_m2": -8.34, "asymmetry": 0.94, "isotope": "67Zn", "quadrupole_coupling_size_MHz": 24.6, "highest_NQR_line_MHz": 6.57}, "Zn3": {"Vzz_1e21_V_per_m2": 8.46, "asymmetry": 0.06, "isotope": "67Zn", "quadrupole_coupling_size_MHz": 25.0, "highest_NQR_line_MHz": 7.48}, "Zn4": {"Vzz_1e21_V_per_m2": -7.09, "asymmetry": 1.0, "isotope": "67Zn", "quadrupole_coupling_size_MHz": 20.9, "highest_NQR_line_MHz": 5.54}, "Ga1": {"Vzz_1e21_V_per_m2": 7.56, "asymmetry": 0.57, "Vzz_axis": "towards a neighbouring O", "isotope": "69Ga", "quadrupole_coupling_size_MHz": 31.3, "highest_NQR_line_MHz": 16.5}, "Ga2": {"Vzz_1e21_V_per_m2": 8.15, "asymmetry": 0.42, "Vzz_axis": "towards a neighbouring O", "isotope": "69Ga", "quadrupole_coupling_size_MHz": 33.7, "highest_NQR_line_MHz": 17.3}, "Ga3": {"Vzz_1e21_V_per_m2": 2.18, "asymmetry": 0.74, "Vzz_axis": "at 74° to its shortest bond (to N)", "isotope": "69Ga", "quadrupole_coupling_size_MHz": 9.02, "highest_NQR_line_MHz": 4.91}, "Ga4": {"Vzz_1e21_V_per_m2": 8.21, "asymmetry": 0.58, "Vzz_axis": "towards a neighbouring O", "isotope": "69Ga", "quadrupole_coupling_size_MHz": 33.9, "highest_NQR_line_MHz": 17.9}, "Ga5": {"Vzz_1e21_V_per_m2": 7.12, "asymmetry": 0.46, "Vzz_axis": "towards a neighbouring O", "isotope": "69Ga", "quadrupole_coupling_size_MHz": 29.5, "highest_NQR_line_MHz": 15.2}, "Ga6": {"Vzz_1e21_V_per_m2": 11.0, "asymmetry": 0.14, "Vzz_axis": "towards a neighbouring O", "isotope": "69Ga", "quadrupole_coupling_size_MHz": 45.5, "highest_NQR_line_MHz": 22.8}, "Ga7": {"Vzz_1e21_V_per_m2": 7.84, "asymmetry": 0.37, "Vzz_axis": "towards a neighbouring O", "isotope": "69Ga", "quadrupole_coupling_size_MHz": 32.4, "highest_NQR_line_MHz": 16.6}, "Ga8": {"Vzz_1e21_V_per_m2": 6.76, "asymmetry": 0.48, "Vzz_axis": "towards a neighbouring O", "isotope": "69Ga", "quadrupole_coupling_size_MHz": 28.0, "highest_NQR_line_MHz": 14.5}, "Ga9": {"Vzz_1e21_V_per_m2": 1.96, "asymmetry": 0.51, "Vzz_axis": "towards a neighbouring N", "isotope": "69Ga", "quadrupole_coupling_size_MHz": 8.09, "highest_NQR_line_MHz": 4.22}, "Ga10": {"Vzz_1e21_V_per_m2": 10.2, "asymmetry": 0.12, "Vzz_axis": "towards a neighbouring O", "isotope": "69Ga", "quadrupole_coupling_size_MHz": 42.2, "highest_NQR_line_MHz": 21.1}, "Ga11": {"Vzz_1e21_V_per_m2": 10.6, "asymmetry": 0.17, "Vzz_axis": "towards a neighbouring O", "isotope": "69Ga", "quadrupole_coupling_size_MHz": 43.9, "highest_NQR_line_MHz": 22.1}, "Ga12": {"Vzz_1e21_V_per_m2": 2.41, "asymmetry": 0.76, "Vzz_axis": "at 76° to its shortest bond (to N)", "isotope": "69Ga", "quadrupole_coupling_size_MHz": 9.96, "highest_NQR_line_MHz": 5.44}, "O1": {"Vzz_1e21_V_per_m2": -3.35, "asymmetry": 0.07, "isotope": "17O", "quadrupole_coupling_size_MHz": 2.07, "highest_NQR_line_MHz": 0.621}, "O2": {"Vzz_1e21_V_per_m2": 3.2, "asymmetry": 0.78, "isotope": "17O", "quadrupole_coupling_size_MHz": 1.98, "highest_NQR_line_MHz": 0.543}, "O3": {"Vzz_1e21_V_per_m2": 2.99, "asymmetry": 0.71, "isotope": "17O", "quadrupole_coupling_size_MHz": 1.85, "highest_NQR_line_MHz": 0.513}, "O4": {"Vzz_1e21_V_per_m2": 2.82, "asymmetry": 0.67, "isotope": "17O", "quadrupole_coupling_size_MHz": 1.75, "highest_NQR_line_MHz": 0.489}, "N1": {"Vzz_1e21_V_per_m2": -2.24, "asymmetry": 0.17, "isotope": "14N", "quadrupole_coupling_size_MHz": 1.11, "highest_NQR_line_MHz": 0.878}, "N2": {"Vzz_1e21_V_per_m2": -1.44, "asymmetry": 0.57, "isotope": "14N", "quadrupole_coupling_size_MHz": 0.711, "highest_NQR_line_MHz": 0.635}, "N3": {"Vzz_1e21_V_per_m2": -1.29, "asymmetry": 0.4, "isotope": "14N", "quadrupole_coupling_size_MHz": 0.638, "highest_NQR_line_MHz": 0.542}, "N4": {"Vzz_1e21_V_per_m2": -1.43, "asymmetry": 0.45, "isotope": "14N", "quadrupole_coupling_size_MHz": 0.709, "highest_NQR_line_MHz": 0.612}, "N5": {"Vzz_1e21_V_per_m2": -0.66, "asymmetry": 0.83, "isotope": "14N", "quadrupole_coupling_size_MHz": 0.327, "highest_NQR_line_MHz": 0.313}, "N6": {"Vzz_1e21_V_per_m2": -1.37, "asymmetry": 0.39, "isotope": "14N", "quadrupole_coupling_size_MHz": 0.677, "highest_NQR_line_MHz": 0.574}, "N7": {"Vzz_1e21_V_per_m2": -0.72, "asymmetry": 0.91, "isotope": "14N", "quadrupole_coupling_size_MHz": 0.355, "highest_NQR_line_MHz": 0.347}, "N8": {"Vzz_1e21_V_per_m2": -2.09, "asymmetry": 0.35, "isotope": "14N", "quadrupole_coupling_size_MHz": 1.03, "highest_NQR_line_MHz": 0.864}, "N9": {"Vzz_1e21_V_per_m2": -2.23, "asymmetry": 0.15, "isotope": "14N", "quadrupole_coupling_size_MHz": 1.1, "highest_NQR_line_MHz": 0.869}, "N10": {"Vzz_1e21_V_per_m2": -1.22, "asymmetry": 0.42, "isotope": "14N", "quadrupole_coupling_size_MHz": 0.602, "highest_NQR_line_MHz": 0.515}, "N11": {"Vzz_1e21_V_per_m2": -0.6, "asymmetry": 0.96, "isotope": "14N", "quadrupole_coupling_size_MHz": 0.296, "highest_NQR_line_MHz": 0.293}, "N12": {"Vzz_1e21_V_per_m2": -1.42, "asymmetry": 0.35, "isotope": "14N", "quadrupole_coupling_size_MHz": 0.703, "highest_NQR_line_MHz": 0.589}}}, "structure": {"cell": {"a": 6.395, "b": 6.395, "c": 10.393, "alpha": 90.03, "beta": 90.05, "gamma": 119.99}, "sites": [["Zn", "1a", 0, 0, 0], ["Zn", "1a", 0.1609, 0.8238, 0.2469], ["Zn", "1a", 0.4902, 0.496, 0.4992], ["Zn", "1a", 0.6615, 0.8387, 0.7503], ["Ga", "1a", 0.1494, 0.3239, 0.7559], ["Ga", "1a", 0.1569, 0.3376, 0.2557], ["Ga", "1a", 0.1579, 0.8303, 0.7543], ["Ga", "1a", 0.4832, 0.9973, 0.0055], ["Ga", "1a", 0.4829, 0.487, 0.0044], ["Ga", "1a", 0.5011, 0.0031, 0.5057], ["Ga", "1a", 0.6481, 0.828, 0.2561], ["Ga", "1a", 0.6577, 0.3231, 0.7541], ["Ga", "1a", 0.6584, 0.3285, 0.2543], ["Ga", "1a", 0.983, 0.4841, 0.5039], ["Ga", "1a", 0.985, 0.0023, 0.5061], ["Ga", "1a", 0.9913, 0.4963, 0.0042], ["O", "1a", 0.1554, 0.8286, 0.4501], ["O", "1a", 0.4846, 0.4846, 0.7016], ["O", "1a", 0.6442, 0.8216, 0.9498], ["O", "1a", 0.9831, 1.0011, 0.1995], ["N", "1a", 0.1498, 0.326, 0.4403], ["N", "1a", 0.1599, 0.338, 0.9402], ["N", "1a", 0.16, 0.8228, 0.9407], ["N", "1a", 0.4841, 0.9993, 0.69], ["N", "1a", 0.4898, 0.4957, 0.1915], ["N", "1a", 0.4992, 0.0016, 0.1899], ["N", "1a", 0.6564, 0.3294, 0.9406], ["N", "1a", 0.6594, 0.3262, 0.4404], ["N", "1a", 0.6602, 0.8367, 0.441], ["N", "1a", 0.9837, 0.4865, 0.19], ["N", "1a", 0.9896, 0.4962, 0.6905], ["N", "1a", 0.9998, 0.9996, 0.6908]], "relaxed_in": "r²SCAN", "starting_structure": "a calculated one from the Open Quantum Materials Database"}, "ground_state": {"method": "r²SCAN", "program": "dft", "energy_above_hull_meV_per_atom": 32, "magnetic_order": "none"}, "notes_on_the_results": {"notes": ["By Löwdin's projections, Ga10's p orbital along the axis of Vzz holds 0.41 electrons, and the two across it 0.50 each on average; Ga11's p orbital along the axis of Vzz holds 0.41 electrons, and the two across it 0.50 each on average; Ga6's p orbital along the axis of Vzz holds 0.41 electrons, and the two across it 0.50 each on average. These counts move charge from anions to cations, so they compare only between sites with like neighbours, and to about 0.03 electron. In our tests an imbalance of under 0.2 electron followed the gradient poorly.", "Where the asymmetry is near 1, Vzz's sign and axis say little."]}, "run_times": {"this_property": ["r²SCAN single point with electric field gradients (32 atoms, 108 k-points): 23 s on 16 vCPUs (AMD EPYC).", "r²SCAN single point (32 atoms, 108 k-points): 54 s on 16 vCPUs (AMD EPYC).", "Together these used 21 vCPU-minutes."]}}